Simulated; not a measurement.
{"formula": "Ag8Au3", "space_group": "C2/m", "property": "Mössbauer parameters", "of": {"nucleus": "197Au"}, "method": {"name": "r²SCAN", "program": "dft", "known_error": "Those of linear gold(I) were 11 to 38% too small, and those of square-planar gold(III) up to 1.9 mm/s off, most of all where the measured one is near zero."}, "notes": ["Spin–orbit coupling is left out, which can move the gradients at and beside Au. In our tests it moved some heavy elements' by next to nothing, and Bi's in Bi₂Se₃ by over half."], "caution": "Some of these results are doubtful; see the notes after them.", "structure": {"cell": {"a": 9.186, "b": 4.111, "c": 10.48, "beta": 105.44}, "sites": [["Ag", "4i", 0.1816, 0, 0.2727], ["Ag", "4i", 0.2724, 0, 0.9086], ["Ag", "4i", 0.3638, 0, 0.5455], ["Ag", "4i", 0.4544, 0, 0.1815], ["Au", "2a", 0, 0, 0], ["Au", "4i", 0.0916, 0, 0.6366]], "relaxed_in": "r²SCAN", "starting_structure": "a calculated one from the Alexandria database"}, "values": {"sites": {"Au1": {"isomer_shift_mm_per_s": null, "quadrupole_splitting_mm_per_s": null}, "Au2": {"isomer_shift_mm_per_s": null, "quadrupole_splitting_mm_per_s": -0.26, "Vzz_1e21_V_per_m2": -2.34, "asymmetry": 0.49, "Vzz_axis": "along its bonds to Ag and Au"}}}, "ground_state": {"method": "r²SCAN", "program": "dft", "energy_above_hull_meV_per_atom": 1, "magnetic_order": "none"}, "notes_on_the_results": {"notes": ["The parameters are for atoms at rest. Velocities are for the γ ray of 77.3 keV. The splitting has the sign of eQVzz, for the ground level's tabulated quadrupole moment Q of +547 mb (Stone, IAEA, INDC(NDS)-0833, 2021). A site's number counts its element's sites in the structure's order.", "At Au1 the isomer shift comes out as +1.43 mm/s.", "At Au1 the calculation gives a quadrupole splitting of −0.03 mm/s, from Vzz = −0.28 at 36° to its shortest bond (to Ag) and η = 0.73 (a coarser mesh of k-points changes it by 0.04 mm/s), with Vzz in 10²¹ V/m². The mesh changes the quadrupole splitting by more than its size, so it isn't given as a value.", "At Au2 the isomer shift comes out as +1.26 mm/s.", "At Au2, a coarser mesh of k-points changes the quadrupole splitting by 0.03 mm/s.", "By Löwdin's projections in the DFT code, Au1's d orbitals hold 9.81 electrons, and dxy + dx²−y² − (dxz + dyz)/2 − dz² is 0.00, with z along the axis of Vzz; Au2's d orbitals hold 9.81 electrons, and dxy + dx²−y² − (dxz + dyz)/2 − dz² is +0.01, with z along the axis of Vzz. These counts move charge from anions to cations, so they compare only between sites with like neighbours, and to about 0.03 electron. A positive imbalance makes Vzz more positive, but uneven p orbitals, which aren't counted, often outweigh it.", "The isomer shift is against a source in Pt, from the density at the nucleus by a straight line that is fitted to the measured shifts of 12 sites. It misses those by nearly a fifth of their range, so the shift isn't given as a value."]}, "run_times": {"this_property": ["r²SCAN single point with electric field gradients (11 atoms, 1,024 k-points): 2.2 min on 16 vCPUs (Intel Xeon).", "r²SCAN single point with electric field gradients on a coarser k-mesh as a check (11 atoms, 540 k-points): 80 s on 4 vCPUs (Intel Xeon).", "r²SCAN single point (11 atoms, 540 k-points): 33 s on 16 vCPUs (AMD EPYC).", "Together these used 50 vCPU-minutes."]}}